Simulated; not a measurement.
{"material": "amorphous SiO₂/largely crystalline HfO₂ with an oxide layer of 75% U and 25% Yb", "family": "dipole layers between amorphous silica and largely crystalline hafnia", "design": {"dopant": "U", "codopant": "Yb", "share": 25}, "added_cations_1e14_per_cm2": {"U": 5.44, "Yb": 1.81}, "method": "Learned potentials made this structure. NEP89 quenched the two films, and PET-MAD relaxed them, and then, with every mass set to 25 u, melted the middle of the stack at 5000 K, held it at 3200 K for 4.5 ps, cooled it to 1400 K in 9 ps and then to 100 K, and relaxed it. r²SCAN in VASP at 420 eV (PAW, Γ point, dipole correction) then relaxed it for up to 12 steps, towards 0.12 eV/Å. Atoms tagged 0 stayed where the potentials put them, and those tagged 2 moved as one body. A threshold shift is the vacuum step of a blank, which is the same stack with a layer of HfO₂, less this stack's. The learned potential is poor for open 4f shells, so it melted Lu in place of Yb, and only the DFT relaxation tells the two apart. There Yb is trivalent, with its 4f electrons held in the core, so their levels are left out of the gap. Our DFT code has no PAW file of Eu, Gd or Yb with 4f in the core, so VASP calculated these cells. The undoped ones are our DFT code's.", "check_against_measurements": "This method missed its check: for six elements, differences between mean shifts were 0.32 V off, where 0.25 was allowed and predicting no change gives 0.44. That supports a large change's direction, and not its size. The other quantities are unchecked. No measured shift was compared for U. No measured shift was compared for Yb.", "limits": "There is no silicon channel, gate metal or fixed charge, and the layer was put at the interface by hand. The potentials have no explicit long-range electrostatics. PET-MAD's energies favour large dipoles more than r²SCAN's do, so it probably exaggerates differences between layers. The slab's free faces can set its gap. The melt's height is fixed by an assumed volume for each oxide, which the added thickness mostly repeats.", "note": "This is one small glass. Its step scatters from glass to glass by 0.6 to 1.2 V, depending on the layer, so only the mean of many is a prediction. A state's shares are of its weight inside VASP's PAW spheres, and another division would give other shares.", "zero_of_the_shifts": "The blank only adds HfO₂ to HfO₂, which should shift nothing, yet its vacuum step lies 0.26 ± 0.05 V from that of the stack with no layer, for an unknown cause. So the zero of these shifts is unsure by about that much, and those from the blank were mostly more negative than the measured ones. This layer's mean shift is negative from the blank and positive from the stack with no layer, so the calculation doesn't show which way it moves a threshold.", "threshold_shift_of_all_cells_V": {"mean": -0.079, "standard_error": 0.065, "cells": 127, "mean_from_the_stack_with_no_layer": 0.186}, "r2SCAN": {"vacuum_step_hafnia_less_silica_eV": -1.714, "slab_gap_eV": 0.873, "highest_filled_state_shares": {"Si": 0.01, "O": 0.93, "Hf": 0.0, "U": 0.03, "Yb": 0.02}, "lowest_empty_state_shares": {"Si": 0.0, "O": 0.02, "Hf": 0.0, "U": 0.97, "Yb": 0.0}, "threshold_shift_V": 0.174, "largest_force_left_eV_per_angstrom": 0.325, "dopants": {"U": {"effective_coordination_number": 4.7, "oxygen_bond_angstrom": 2.05, "share_of_its_oxygens_on_Si": 0.21, "share_of_its_oxygens_on_Hf": 0.61}, "Yb": {"effective_coordination_number": 5.22, "oxygen_bond_angstrom": 2.198, "share_of_its_oxygens_on_Si": 0.33, "share_of_its_oxygens_on_Hf": 0.67}}, "Si_O_Si_bridges": 42, "oxygens_on_one_Si": 12, "O_O_bonds": 0}, "structure_from_the_learned_potentials": {"cell_angstrom": [10.5, 10.5, 31.0], "elements": "Si O Si O O O O Si Si Si O Si Si O O O O O Si O O O Si Si O O Si O O Si Si O Si O O O O O Si O O Si O O O O O Si Si O O O O Si Si O O O O O O Si Si O O O O Si O Si O O O Hf Hf O Hf Hf O Hf Hf O O O O O O O O O Hf Hf Hf O O O O O O O Hf Hf Hf Hf O O O O Hf O O O Hf O O Hf O O O O O Hf O O O O O Hf O O O O Hf O Hf Hf Hf Hf O O O O O Hf U O O O U O U O Yb O O O O U O O O O Yb O O O O U O O O O U", "tags": "11111001000011011001110101010110000100111000010100101100000111001011101122211121121121111122211112121112121211111212221211212212111211111211122111111111111111111111111111111", "positions_angstrom": [[4.596, 8.578, 10.994], [0.219, 4.857, 14.408], [0.946, 2.614, 10.583], [5.968, 0.775, 12.963], [7.059, 0.64, 9.839], [4.228, 0.771, 6.445], [3.615, 0.023, 8.8], [0.514, 6.623, 10.543], [8.544, 1.323, 6.561], [1.654, 8.799, 7.065], [7.317, 7.693, 6.542], [6.32, 3.353, 6.597], [0.046, 6.09, 13.305], [8.955, 6.599, 13.421], [10.498, 6.438, 8.986], [4.931, 5.8, 10.194], [0.039, 5.609, 11.748], [3.289, 8.769, 6.896], [4.272, 9.977, 7.415], [6.083, 8.137, 10.518], [0.116, 9.822, 12.952], [8.696, 1.662, 12.57], [1.027, 1.058, 6.276], [6.391, 6.578, 10.145], [3.034, 5.487, 8.462], [7.352, 3.127, 10.501], [7.544, 6.204, 7.185], [10.46, 8.055, 11.029], [8.376, 9.32, 8.425], [4.783, 1.054, 11.952], [7.752, 5.642, 12.727], [3.107, 3.1, 7.571], [0.102, 6.146, 7.407], [7.594, 2.522, 6.012], [7.888, 10.376, 6.145], [6.556, 6.032, 13.751], [9.104, 5.886, 6.878], [1.35, 9.315, 8.607], [8.559, 2.898, 11.605], [9.666, 10.424, 10.424], [2.115, 6.325, 10.681], [2.081, 4.222, 8.106], [1.308, 1.248, 7.882], [0.946, 4.78, 7.099], [2.177, 1.953, 5.498], [9.849, 2.816, 10.591], [8.712, 1.345, 8.205], [6.375, 2.13, 9.673], [7.343, 9.203, 7.145], [6.665, 4.953, 6.605], [2.595, 7.981, 15.801], [1.139, 9.95, 6.018], [5.029, 1.963, 10.577], [3.442, 6.358, 9.756], [8.544, 0.18, 9.329], [5.803, 9.532, 7.537], [6.145, 2.661, 8.076], [0.892, 7.412, 6.757], [7.179, 6.339, 8.764], [10.303, 0.995, 18.208], [1.453, 3.665, 9.466], [9.982, 4.902, 15.918], [2.012, 0.276, 8.993], [4.918, 3.121, 5.76], [6.368, 5.755, 17.33], [10.025, 1.533, 5.916], [1.633, 1.121, 10.33], [9.669, 9.338, 11.675], [7.427, 6.06, 11.227], [3.613, 2.255, 6.271], [3.686, 7.982, 9.765], [8.214, 9.216, 12.27], [2.048, 9.547, 23.653], [9.054, 7.876, 24.783], [0.315, 5.439, 23.175], [7.566, 5.985, 21.176], [9.065, 2.478, 22.531], [3.529, 3.73, 19.925], [9.063, 4.45, 23.68], [7.014, 5.144, 19.422], [5.317, 7.981, 21.122], [7.304, 6.631, 24.911], [5.49, 4.208, 20.101], [7.35, 3.476, 22.163], [5.552, 1.484, 24.357], [0.386, 8.788, 21.116], [3.625, 2.124, 18.456], [1.997, 10.409, 19.128], [3.407, 8.892, 21.034], [9.217, 6.607, 19.178], [3.795, 0.148, 24.19], [7.296, 0.148, 24.202], [5.551, 7.884, 24.777], [4.071, 8.705, 17.866], [3.793, 3.559, 22.07], [0.211, 8.994, 16.405], [3.885, 6.372, 21.317], [3.806, 9.07, 25.493], [8.989, 9.471, 19.621], [9.054, 1.48, 24.373], [3.771, 0.399, 20.355], [7.57, 7.314, 15.149], [1.722, 1.651, 17.674], [3.815, 5.443, 23.173], [5.437, 9.74, 19.956], [2.053, 1.484, 24.355], [7.123, 8.207, 17.102], [2.043, 6.977, 22.976], [8.286, 2.328, 17.447], [3.724, 0.898, 22.352], [7.217, 0.947, 22.381], [5.804, 6.972, 19.453], [1.989, 2.525, 22.583], [5.565, 4.456, 23.67], [8.665, 4.004, 18.981], [0.294, 0.146, 24.2], [5.545, 6.976, 22.971], [3.804, 6.629, 24.914], [0.958, 3.424, 18.688], [0.3, 9.066, 25.502], [5.448, 1.631, 20.641], [7.215, 0.194, 20.367], [7.294, 9.069, 25.502], [7.288, 8.734, 21.344], [2.064, 4.454, 23.672], [0.305, 6.625, 24.92], [9.019, 1.43, 20.728], [7.319, 5.44, 23.173], [0.273, 3.524, 22.095], [5.422, 7.835, 15.194], [1.539, 7.456, 18.917], [5.553, 9.549, 23.641], [1.988, 8.847, 17.577], [0.159, 6.175, 21.235], [0.03, 0.17, 20.212], [9.076, 7.721, 20.952], [5.619, 2.512, 22.506], [2.05, 7.879, 24.782], [2.819, 9.422, 13.653], [3.077, 4.739, 13.641], [0.44, 0.933, 22.304], [9.057, 6.973, 22.975], [9.048, 9.543, 23.656], [2.034, 7.303, 20.892], [0.122, 5.123, 19.074], [1.148, 7.196, 13.701], [8.749, 5.943, 15.92], [9.6, 3.408, 16.328], [3.886, 6.804, 14.175], [8.417, 9.018, 15.008], [1.272, 9.358, 14.601], [8.21, 1.012, 15.954], [8.652, 9.79, 17.142], [3.929, 4.725, 18.075], [8.354, 4.161, 12.649], [4.221, 7.614, 12.376], [2.42, 3.003, 16.2], [2.236, 2.942, 13.894], [1.283, 1.4, 14.287], [0.486, 5.506, 17.057], [3.6, 1.806, 12.786], [7.492, 0.747, 18.476], [7.79, 0.28, 13.745], [6.487, 3.228, 17.425], [2.102, 5.163, 20.112], [4.085, 5.771, 15.752], [2.162, 0.133, 16.475], [5.264, 7.289, 17.429], [4.876, 2.603, 15.22], [1.428, 3.136, 12.028], [2.356, 2.087, 20.604], [4.3, 10.075, 11.364], [4.532, 3.51, 16.728]]}, "structure_after_r2SCAN": {"cell_angstrom": [10.5, 10.5, 31.0], "elements": "Si O Si O O O O Si Si Si O Si Si O O O O O Si O O O Si Si O O Si O O Si Si O Si O O O O O Si O O Si O O O O O Si Si O O O O Si Si O O O O O O Si Si O O O O Si O Si O O O Hf Hf O Hf Hf O Hf Hf O O O O O O O O O Hf Hf Hf O O O O O O O Hf Hf Hf Hf O O O O Hf O O O Hf O O Hf O O O O O Hf O O O O O Hf O O O O Hf O Hf Hf Hf Hf O O O O O Hf U O O O U O U O Yb O O O O U O O O O Yb O O O O U O O O O U", "tags": "11111001000011011001110101010110000100111000010100101100000111001011101122211121121121111122211112121112121211111212221211212212111211111211122111111111111111111111111111111", "positions_angstrom": [[4.643, 8.55, 10.92], [0.235, 4.826, 14.306], [1.005, 2.62, 10.606], [5.982, 0.714, 12.961], [7.056, 0.623, 9.838], [4.228, 0.771, 6.445], [3.615, 0.023, 8.8], [0.529, 6.63, 10.519], [8.544, 1.323, 6.561], [1.654, 8.799, 7.065], [7.317, 7.693, 6.542], [6.32, 3.353, 6.597], [-0.068, 6.062, 13.252], [8.821, 6.472, 13.395], [10.498, 6.438, 8.986], [4.92, 5.784, 10.175], [-0.011, 5.617, 11.696], [3.289, 8.769, 6.896], [4.272, 9.977, 7.415], [6.128, 8.137, 10.421], [0.111, 9.84, 12.936], [8.659, 1.556, 12.528], [1.027, 1.058, 6.276], [6.374, 6.555, 10.118], [3.034, 5.487, 8.462], [7.419, 3.096, 10.46], [7.544, 6.204, 7.185], [10.54, 8.082, 11.003], [8.376, 9.32, 8.425], [4.861, 0.982, 11.878], [7.636, 5.504, 12.703], [3.107, 3.1, 7.571], [0.102, 6.146, 7.407], [7.594, 2.522, 6.012], [7.888, 10.376, 6.145], [6.447, 5.881, 13.752], [9.104, 5.886, 6.878], [1.35, 9.315, 8.607], [8.568, 2.828, 11.606], [9.692, 10.439, 10.403], [2.12, 6.332, 10.686], [2.081, 4.222, 8.106], [1.308, 1.248, 7.882], [0.946, 4.78, 7.099], [2.177, 1.953, 5.498], [9.919, 2.822, 10.691], [8.712, 1.345, 8.205], [6.408, 2.128, 9.641], [7.343, 9.203, 7.145], [6.665, 4.953, 6.605], [2.625, 7.808, 15.735], [1.139, 9.95, 6.018], [5.077, 1.976, 10.58], [3.441, 6.356, 9.746], [8.544, 0.18, 9.329], [5.803, 9.532, 7.537], [6.145, 2.661, 8.076], [0.892, 7.412, 6.757], [7.179, 6.339, 8.764], [10.487, 0.834, 18.148], [1.487, 3.677, 9.497], [10.018, 4.762, 15.807], [2.012, 0.276, 8.993], [4.918, 3.121, 5.76], [6.426, 5.457, 17.191], [10.025, 1.533, 5.916], [1.662, 1.127, 10.345], [9.712, 9.334, 11.624], [7.345, 5.973, 11.23], [3.613, 2.255, 6.271], [3.698, 7.974, 9.713], [8.259, 9.126, 12.209], [2.18, 9.313, 23.476], [9.186, 7.641, 24.606], [0.447, 5.205, 22.997], [7.682, 5.796, 21.056], [9.194, 2.275, 22.39], [3.788, 3.558, 19.802], [9.195, 4.215, 23.503], [7.278, 5.046, 19.254], [5.461, 7.786, 21.004], [7.437, 6.396, 24.734], [5.752, 4.012, 19.768], [7.479, 3.251, 22.011], [5.684, 1.249, 24.18], [0.524, 8.574, 20.942], [3.807, 2.107, 18.226], [2.162, 10.226, 19.023], [3.543, 8.668, 20.916], [9.242, 6.401, 19.053], [3.927, -0.086, 24.013], [7.428, -0.087, 24.024], [5.683, 7.65, 24.599], [4.114, 8.445, 17.877], [3.95, 3.36, 21.908], [0.286, 8.848, 16.408], [4.023, 6.129, 21.12], [3.938, 8.836, 25.316], [9.104, 9.292, 19.492], [9.187, 1.245, 24.196], [3.906, 0.184, 20.25], [7.58, 7.125, 15.105], [1.875, 1.473, 17.619], [3.947, 5.208, 22.996], [5.58, 9.57, 19.897], [2.186, 1.249, 24.178], [7.121, 7.955, 17.057], [2.175, 6.742, 22.799], [8.39, 2.149, 17.28], [3.817, 0.694, 22.203], [7.311, 0.726, 22.211], [5.949, 6.809, 19.319], [2.13, 2.298, 22.399], [5.697, 4.222, 23.493], [8.791, 3.798, 18.784], [0.426, -0.089, 24.023], [5.677, 6.741, 22.793], [3.936, 6.394, 24.736], [1.069, 3.27, 18.443], [0.432, 8.831, 25.324], [5.486, 1.505, 20.491], [7.382, -0.023, 20.223], [7.426, 8.834, 25.324], [7.428, 8.516, 21.195], [2.196, 4.219, 23.494], [0.437, 6.39, 24.743], [9.145, 1.213, 20.608], [7.452, 5.206, 22.996], [0.407, 3.292, 21.947], [5.425, 7.773, 15.141], [1.636, 7.183, 18.797], [5.685, 9.314, 23.464], [2.06, 8.655, 17.496], [0.274, 5.978, 21.054], [0.159, -0.017, 20.091], [9.2, 7.518, 20.804], [5.759, 2.289, 22.367], [2.182, 7.645, 24.604], [2.879, 9.19, 13.597], [3.154, 5.109, 13.44], [0.599, 0.712, 22.133], [9.189, 6.738, 22.798], [9.18, 9.309, 23.478], [2.178, 7.122, 20.77], [0.335, 4.979, 18.95], [0.863, 7.295, 13.699], [8.775, 5.785, 15.88], [9.654, 3.254, 16.153], [3.995, 6.757, 14.081], [8.42, 8.82, 14.986], [1.289, 9.27, 14.539], [8.456, 0.786, 15.856], [8.731, 9.566, 17.071], [3.968, 4.736, 18.053], [8.295, 4.054, 12.674], [4.406, 7.581, 12.274], [2.498, 2.876, 16.072], [2.449, 2.845, 13.862], [1.467, 1.28, 14.243], [0.561, 5.347, 16.936], [3.623, 1.72, 12.695], [7.623, 0.587, 18.345], [7.826, 0.124, 13.703], [6.532, 2.851, 16.916], [2.183, 4.885, 20.034], [4.253, 5.614, 15.74], [2.271, -0.047, 16.402], [5.276, 7.014, 17.357], [4.653, 2.982, 14.805], [1.528, 3.123, 12.085], [2.52, 1.91, 20.393], [4.338, 10.051, 11.293], [4.628, 3.53, 16.612]]}, "run_times": ["melt and quench of 2 cells with the learned potential PET-MAD, 64 runs (173 atoms): 2,969 to 5,810 s each on 4 vCPUs (AMD EPYC, Intel Xeon).", "r²SCAN relaxation in VASP, 127 runs (173 atoms): 1,730 to 6,597 s each on 16 vCPUs (AMD EPYC, Intel Xeon).", "HSE06 single point in VASP, 4 runs (173 atoms): 1,782 to 3,195 s each on 16 vCPUs (AMD EPYC, Intel Xeon).", "r²SCAN relaxation in VASP, with no result as it passed its time limit: 24,004 s on 16 vCPUs (Intel Xeon)."]}